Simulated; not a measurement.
{"formula": "PuRuSb", "space_group": "P-62m", "property": "plasma frequency and Fermi velocity", "method": {"name": "r²SCAN", "program": "The DFT code and BoltzTraP2 26.3.1", "known_error": "In our tests on 28 metals, its plasma frequencies missed the measured ones by 13% in the median and were mostly too high, most of all in the magnets Fe and FeSn, at 1.7 and 2.6 times the measured."}, "notes": ["BoltzTraP2 interpolated the bands from 195 irreducible k-points. The sums over the Fermi surface are at 300 K, without spin–orbit coupling. The plasma frequency is Drude's, unscreened. All electrons are taken to have one mean free path λ, which isn't calculated. Correlations that make electrons heavier are left out.", "In reality an actinide's 5f bands are much changed by spin–orbit coupling and by correlation, which are left out, so these figures are only a rough guide wherever those bands reach the Fermi level.", "These are the figures of the magnetic order that is given, and can change much with that order.", "The remaining notes are on the crystal's structure and ground state.", "A partly filled 5f shell has several states in r²SCAN, and a calculation can end in one that is up to 0.1 eV per atom above the lowest, with another gap and another ranking of the magnetic orders. In our tests, r²SCAN's volumes for metals with moments on plutonium ran from 6% too small to 10% too large.", "The ground state's moments on plutonium are the spins alone, without the orbital moments that spin–orbit coupling brings. The real moments on plutonium, and their order, may be quite different, and in many such metals they vanish.", "DFT can miss strong correlation in the 5f bands of plutonium, so the real states at the Fermi level may be quite different.", "The magnetic orders were compared without spin–orbit coupling, which is strong on Ru, and can change which is lowest.", "r²SCAN can give a metal moments that are too large, or that the real one lacks, and can choose the wrong order."], "caution": "The crystal's structure or ground state is in some doubt; see the notes after the results.", "structure": {"cell": {"a": 7.454, "c": 3.963}, "sites": [["Pu", "3f", 0.4071, 0, 0], ["Ru", "1a", 0, 0, 0], ["Ru", "2d", "1/3", "2/3", 0.5], ["Sb", "3g", 0.7411, 0, 0.5]], "relaxed_in": "r²SCAN", "starting_structure": "a guess, made by putting other elements into another crystal's structure, and relaxing or resizing it with learned potentials"}, "values": {"plasma_frequency_eV": 1.95, "rms_fermi_velocity_1e5_m_per_s": 1.92, "resistivity_times_mean_free_path_1e-16_ohm_m2": 35.0, "lowest_plasma_frequency_eV": 1.5, "highest_plasma_frequency_eV": 2.14, "resistivity_times_mean_free_path_along_best_axis_1e-16_ohm_m2": 31.4, "resistivity_times_mean_free_path_along_worst_axis_1e-16_ohm_m2": 45.3, "spin_polarisation_of_current_percent": -66}, "ground_state": {"method": "r²SCAN", "program": "dft", "energy_above_hull_meV_per_atom": 86, "magnetic_order": "ferrimagnetic"}, "notes_on_the_results": {"notes": ["The plasma frequency is 2.14 eV in the ab plane and 1.50 along c, with a root mean square of 1.95.", "The resistivity times λ is 31.4 × 10⁻¹⁶ Ω m² in the ab plane and 45.3 along c, with a harmonic mean of 35.0.", "The mean plasma frequency is 0.80 eV for the majority spin and 1.78 eV for the minority spin, which add in squares. In these sums the two spins have 0.69 and 0.14 states per eV and atom, with root-mean-square velocities of 0.87 and 4.24 × 10⁵ m/s. With one relaxation time, the current's spin polarisation is 66%, in favour of the minority spin.", "The remaining notes are on the crystal's structure and ground state.", "A distortion to a lower symmetry strains the crystal by up to 0.5% and shifts atoms by up to 0.02 Å, which is averaged out in the structure that is given.", "Spin–orbit coupling takes the ground state's density of states at the Fermi level from 0.83 to 1.06 per eV per atom. So large a change may come from a sharp peak, and is then unreliable."]}, "run_times": {"this_property": ["r²SCAN single point with band energies, 3 runs (9 atoms, 480 k-points, spin-polarised): from 3.9 min (bands at 195 k-points) to 6.2 min (bands at 320 k-points) on 16 vCPUs (Intel Xeon), summing to 15 min.", "BoltzTraP2, band interpolation and Boltzmann transport, 2 runs (9 atoms, 16 bands): 5 s (79 irreducible k-points) and 5 s (195 irreducible k-points) on 4 vCPUs (AMD EPYC).", "Together these used 3.9 vCPU-hours."]}}